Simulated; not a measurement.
{"formula": "InIrSe3", "space_group": "R-3", "property": "orbital make-up of the electronic states", "method": {"name": "r²SCAN, with Löwdin's projections of the states", "program": "our DFT code", "known_error": "In our tests on 61 crystals, our DFT code and VASP agreed within 0.05 eV on a centre and 1 point on a share nine times in ten, but another choice of orbitals often changes a share by 10 to 60% of itself, and typically moves a centre by 0.1 eV, or by 0.3 for an early metal's d and 0.7 for a metal's p."}, "notes": ["Our DFT code projects the states on free atoms' orbitals, made orthogonal by Löwdin's method, and our own script averages over energy, so counts and shares are approximate.", "A shell's centre is the mean energy of the middle 80% of its filled states, over all its element's atoms, and its marks are the means around their 10% and 90% points. Its count includes its share of the bonds, so a formally empty shell has one too.", "Energies are from the valence-band top, and states are counted down to −12 eV, or −17 for In 5s, In 5p and Se 4p. A shell may have gaps between its marks, so its centre is a mean and needn't be a level. Weight in a distant band can pull a mark far out, and the centre too.", "The shares of the highest filled and the lowest empty state are means over any states that are degenerate with them. Those within 0.3 eV can differ, since a flatter band nearby can outweigh that state.", "The rest of the states lies in shells that aren't named, such as most elements' outer s, or in no orbital, as between the atoms. Most metals' empty p shells aren't projected on, so their neighbours' counts and shares take in part of that weight.", "These states are calculated without spin–orbit coupling, which would split In 5p, Ir 5d and Se 4p."], "values": {"filled_shells": {"In 5s": {"electrons_per_atom": 1.1, "centre_eV": -5.57, "lower_mark_eV": -10.9, "upper_mark_eV": -1.9}, "In 5p": {"electrons_per_atom": 1.6, "centre_eV": null, "lower_mark_eV": null, "upper_mark_eV": -1.0}, "Ir 5d": {"electrons_per_atom": 7.7, "centre_eV": -2.71, "lower_mark_eV": -5.2, "upper_mark_eV": -0.7}, "Se 4p": {"electrons_per_atom": 4.4, "centre_eV": -3.46, "lower_mark_eV": -6.2, "upper_mark_eV": -0.9}}, "shares_within_0.3_eV_of_the_valence_band_top_percent": {"Se 4p": 52, "Ir 5d": 40, "In 5p": 4, "In 5s": 1, "the rest": 4}, "shares_within_0.3_eV_of_the_conduction_band_bottom_percent": {"Se 4p": 37, "Ir 5d": 29, "In 5s": 19, "In 5p": 4, "the rest": 11}, "shares_of_the_highest_filled_state_percent": {"Se 4p": 50, "Ir 5d": 43, "In 5p": 4, "the rest": 4}, "shares_of_the_lowest_empty_state_percent": {"Se 4p": 33, "Ir 5d": 30, "In 5s": 20, "In 5p": 4, "the rest": 13}}, "structure": {"cell": {"a": 6.605, "c": 17.804}, "sites": [["In", "6c", 0, 0, 0.128], ["Ir", "6c", 0, 0, 0.3423], ["Se", "18f", 0.0219, 0.3922, 0.9212]], "relaxed_in": "r²SCAN", "starting_structure": "a calculated one from the Alexandria database"}, "ground_state": {"method": "r²SCAN", "program": "our DFT code", "energy_above_hull_meV_per_atom": 56, "magnetic_order": "none"}, "notes_on_the_results": {"notes": ["Part of In 5p lies far down, among the s bands, which pull its lower mark down to −13.9 eV, and can pull its centre too, which comes out at −6.01 eV, so neither is given as a value.", "The remaining notes are on the crystal's structure and ground state.", "At its size, the gap in r²SCAN is typically 20 to 40% too narrow, by our tests, and can be under half the real one."]}, "run_times": {"this_property": ["Our DFT code, r²SCAN single point with density of states (10 atoms, 6×6×6 k-mesh, 10×10×10 k-mesh for the density of states): 39 s on 16 vCPUs (Intel Xeon)."]}}